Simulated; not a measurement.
{"formula": "Sr3Au2Zn", "space_group": "Pnma", "property": "Mössbauer parameters", "of": {"nucleus": "197Au"}, "method": {"name": "r²SCAN", "program": "dft", "known_error": "Those of linear gold(I) were 11 to 38% too small, and those of square-planar gold(III) up to 1.9 mm/s off, most of all where the measured one is near zero."}, "notes": ["Spin–orbit coupling is left out, which can move the gradients at and beside Au. In our tests it moved some heavy elements' by next to nothing, and Bi's in Bi₂Se₃ by over half.", "The line was fitted to shifts from −1.47 to +2.45 mm/s, so one outside that range may be further off."], "structure": {"cell": {"a": 12.565, "b": 4.469, "c": 12.977}, "sites": [["Sr", "4c", 0.0574, 0.25, 0.1221], ["Sr", "4c", 0.2035, 0.25, 0.8057], ["Sr", "4c", 0.3771, 0.25, 0.0591], ["Au", "4c", 0.3038, 0.25, 0.4841], ["Au", "4c", 0.4731, 0.25, 0.8152], ["Zn", "4c", 0.1243, 0.25, 0.3656]], "relaxed_in": "r²SCAN", "starting_structure": "a calculated one from the Alexandria database"}, "values": {"sites": {"Au1": {"isomer_shift_mm_per_s": null, "quadrupole_splitting_mm_per_s": -1.61, "Vzz_1e21_V_per_m2": -14.9, "asymmetry": 0.35, "Vzz_axis": "towards a neighbouring Zn"}, "Au2": {"isomer_shift_mm_per_s": null, "quadrupole_splitting_mm_per_s": 1.59, "Vzz_1e21_V_per_m2": 14.1, "asymmetry": 0.64, "Vzz_axis": "at 85° to its shortest bond (to Zn)"}}}, "ground_state": {"method": "r²SCAN", "program": "dft", "energy_above_hull_meV_per_atom": 4, "magnetic_order": "none"}, "notes_on_the_results": {"notes": ["The parameters are for atoms at rest. Velocities are for the γ ray of 77.3 keV. The splitting has the sign of eQVzz, for the ground level's tabulated quadrupole moment Q of +547 mb (Stone, IAEA, INDC(NDS)-0833, 2021). A site's number counts its element's sites in the structure's order.", "At Au1 the isomer shift comes out as +6.75 mm/s.", "At Au2 the isomer shift comes out as +6.25 mm/s.", "By Löwdin's projections in the DFT code, Au1's d orbitals hold 9.71 electrons, and dxy + dx²−y² − (dxz + dyz)/2 − dz² is 0.00, with z along the axis of Vzz; Au2's d orbitals hold 9.71 electrons, and dxy + dx²−y² − (dxz + dyz)/2 − dz² is −0.01, with z along the axis of Vzz. These counts move charge from anions to cations, so they compare only between sites with like neighbours, and to about 0.03 electron. A positive imbalance makes Vzz more positive, but uneven p orbitals, which aren't counted, often outweigh it.", "The isomer shift is against a source in Pt, from the density at the nucleus by a straight line that is fitted to the measured shifts of 12 sites. It misses those by nearly a fifth of their range, so the shift isn't given as a value."]}, "run_times": {"this_property": ["r²SCAN single point with electric field gradients (24 atoms, 264 k-points): 3.5 min on 16 vCPUs (Intel Xeon).", "r²SCAN single point with electric field gradients on a coarser k-mesh as a check (24 atoms, 126 k-points): 6.0 min on 4 vCPUs (Intel Xeon).", "r²SCAN single point (24 atoms, 126 k-points): 30 s on 16 vCPUs (AMD EPYC).", "Together these used 87 vCPU-minutes."]}}